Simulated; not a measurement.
{"formula": "BaSr2In", "space_group": "Immm", "property": "Bader charges", "method": {"name": "r²SCAN, with Bader's analysis of the density", "program": "our DFT code", "known_error": "In our tests on over 100 crystals, our DFT code's and VASP's mean charges of an element differed by 0.01 e in the median, and by about 0.3 e at most, in perchlorates, where our DFT code's match a calculation with all the electrons."}, "notes": ["A Bader charge is not an oxidation state: in a salt it's usually smaller, and in an alloy it also counts how the atoms share the space.", "Our own script averages the atoms' charges, and gives any maximum of the density on a bond between two like atoms of a non-metal or metalloid to those atoms.", "Electrons between the atoms, as in an electride, count as an atom's unless the density has a maximum there."], "caution": "The crystal's structure or ground state is in some doubt; see the notes after the results.", "values": {"mean_charges_e": {"Ba": 0.96, "Sr": 0.62, "In": -2.18}, "mean_basin_volumes_Å3": {"Ba": 39.9, "Sr": 40.1, "In": 67.3}, "electrons_outside_the_atoms_per_formula_unit": 0.03}, "structure": {"cell": {"a": 4.254, "b": 6.437, "c": 13.738}, "sites": [["Ba", "2a", 0, 0, 0], ["Sr", "4j", 0.5, 0, 0.305], ["In", "2c", 0.5, 0.5, 0]], "relaxed_in": "r²SCAN", "starting_structure": "a calculated one from the Alexandria database"}, "ground_state": {"method": "r²SCAN", "program": "our DFT code", "energy_above_hull_meV_per_atom": 74, "magnetic_order": "ferromagnetic", "kind_of_order_is_decided_in_this_method": false}, "notes_on_the_results": {"notes": ["The density has maxima away from the nuclei, whose 0.03 electrons per formula unit belong to no atom.", "The remaining notes are on the crystal's structure and ground state.", "The magnetic order is undecided, since no order with opposed spins was tried. DFT often gives a metal weak moments that the real one lacks, so this one's may not be real."]}, "run_times": {"this_property": ["Our DFT code, r²SCAN single point with Bader charges, 2 runs (4 atoms, 1,280 k-points, spin-polarised): 30 to 31 s each on 16 vCPUs (AMD EPYC)."]}}